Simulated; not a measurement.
{"formula": "KFe2(HSeO3)(SeO3)3", "space_group": "P2", "property": "electric field gradients and quadrupole couplings", "method": {"name": "r²SCAN+U (U = 2.5 eV on Fe)", "program": "dft", "known_error": "In our tests on 74 crystals, none a known magnet or with a U, 83 quadrupole couplings lay typically 10% from the measured ones, but small ones can be far off, and in four salts with nearly degenerate d orbitals Fe's Mössbauer splittings were mostly 1.6 to 3 times too large."}, "notes": ["The gradients are for atoms at rest. Vzz is the tensor's principal value of largest size. A coupling is the size of eQVzz/h, for the isotope's tabulated quadrupole moment Q (Stone, IAEA, INDC(NDS)-0833, 2021). A site's number counts its element's sites in the structure's order.", "The gradients are those of the magnetic state, whose order, uneven filling of the orbitals or slight distortion can give a site a gradient or an asymmetry that the structure's symmetry forbids. Where it makes a site's atoms differ, the largest is given. An NQR line leaves out the hyperfine field of that order, which would split it.", "Our tests had no ²H. Where water or a CH₃, NH₃ or NH₄ group turns, a measured coupling is an average, and can be far smaller.", "The remaining notes are on the crystal's structure and ground state.", "In our tests on oxides, the gap in r²SCAN with a U missed measured ones by 0.5 eV on average, and was about as often too wide as too narrow.", "r²SCAN+U can choose the wrong magnetic order, or give one to a crystal that really has none."], "caution": "Some of these results are doubtful; see the notes after them.", "structure": {"cell": {"a": 10.049, "b": 5.295, "c": 10.64, "beta": 97.21}, "sites": [["K", "1a", 0, -0.0059, 0], ["K", "1d", 0.5, 0.0812, 0.5], ["Fe", "2e", 0.2424, 0.0545, 0.7574], ["Fe", "2e", 0.2476, 0.5692, 0.2599], ["H", "2e", 0.4822, 0.3844, 0.7339], ["Se", "2e", 0.0978, 0.0783, 0.3554], ["Se", "2e", 0.2352, 0.5618, 0.5733], ["Se", "2e", 0.2731, 0.5498, 0.9379], ["Se", "2e", 0.4086, 0.0413, 0.1528], ["O", "2e", 0.0696, 0.1256, 0.6534], ["O", "2e", 0.0997, 0.777, 0.2986], ["O", "2e", 0.1443, 0.2468, 0.2304], ["O", "2e", 0.1793, 0.7512, 0.8379], ["O", "2e", 0.1944, 0.2707, 0.9028], ["O", "2e", 0.2116, 0.6351, 0.0744], ["O", "2e", 0.3047, 0.846, 0.6139], ["O", "2e", 0.3119, 0.4902, 0.4433], ["O", "2e", 0.3278, 0.3627, 0.6805], ["O", "2e", 0.3832, 0.8648, 0.2788], ["O", "2e", 0.4219, 0.3526, 0.2269], ["O", "2e", 0.4293, 0.0028, 0.8625]], "relaxed_in": "r²SCAN+U (U = 2.5 eV on Fe)", "starting_structure": "a calculated one from the Materials Project"}, "values": {"sites": {"K1": {"Vzz_1e21_V_per_m2": 1.37, "asymmetry": 0.83, "Vzz_axis": "at 81° to its shortest bond (to O)", "isotope": "39K", "quadrupole_coupling_size_MHz": 1.99, "highest_NQR_line_MHz": 1.1}, "K2": {"Vzz_1e21_V_per_m2": -0.54, "asymmetry": 0.4, "Vzz_axis": "at 30° to its shortest bond (to O)", "isotope": "39K", "quadrupole_coupling_size_MHz": 0.792, "highest_NQR_line_MHz": 0.407}, "Fe1": {"Vzz_1e21_V_per_m2": 1.94, "asymmetry": 0.79}, "Fe2": {"Vzz_1e21_V_per_m2": 2.08, "asymmetry": 0.51}, "H": {"Vzz_1e21_V_per_m2": 2.33, "asymmetry": 0.17, "isotope": "2H", "quadrupole_coupling_size_MHz": 0.161, "highest_NQR_line_MHz": 0.128}, "Se1": {"Vzz_1e21_V_per_m2": -34.8, "asymmetry": 0.06}, "Se2": {"Vzz_1e21_V_per_m2": -35.0, "asymmetry": 0.14}, "Se3": {"Vzz_1e21_V_per_m2": -33.9, "asymmetry": 0.09}, "Se4": {"Vzz_1e21_V_per_m2": -38.9, "asymmetry": 0.49}, "O1": {"Vzz_1e21_V_per_m2": 14.5, "asymmetry": 0.12, "isotope": "17O", "quadrupole_coupling_size_MHz": 8.98, "highest_NQR_line_MHz": 2.69}, "O2": {"Vzz_1e21_V_per_m2": 13.8, "asymmetry": 0.18, "isotope": "17O", "quadrupole_coupling_size_MHz": 8.52, "highest_NQR_line_MHz": 2.54}, "O3": {"Vzz_1e21_V_per_m2": 13.1, "asymmetry": 0.25, "isotope": "17O", "quadrupole_coupling_size_MHz": 8.1, "highest_NQR_line_MHz": 2.4}, "O4": {"Vzz_1e21_V_per_m2": 14.1, "asymmetry": 0.16, "isotope": "17O", "quadrupole_coupling_size_MHz": 8.73, "highest_NQR_line_MHz": 2.61}, "O5": {"Vzz_1e21_V_per_m2": 13.9, "asymmetry": 0.33, "isotope": "17O", "quadrupole_coupling_size_MHz": 8.57, "highest_NQR_line_MHz": 2.52}, "O6": {"Vzz_1e21_V_per_m2": 14.2, "asymmetry": 0.13, "isotope": "17O", "quadrupole_coupling_size_MHz": 8.82, "highest_NQR_line_MHz": 2.64}, "O7": {"Vzz_1e21_V_per_m2": 13.9, "asymmetry": 0.27, "isotope": "17O", "quadrupole_coupling_size_MHz": 8.59, "highest_NQR_line_MHz": 2.54}, "O8": {"Vzz_1e21_V_per_m2": 14.0, "asymmetry": 0.2, "isotope": "17O", "quadrupole_coupling_size_MHz": 8.68, "highest_NQR_line_MHz": 2.58}, "O9": {"Vzz_1e21_V_per_m2": 13.5, "asymmetry": 0.38, "isotope": "17O", "quadrupole_coupling_size_MHz": 8.37, "highest_NQR_line_MHz": 2.45}, "O10": {"Vzz_1e21_V_per_m2": 13.6, "asymmetry": 0.25, "isotope": "17O", "quadrupole_coupling_size_MHz": 8.42, "highest_NQR_line_MHz": 2.49}, "O11": {"Vzz_1e21_V_per_m2": -13.4, "asymmetry": 0.76, "isotope": "17O", "quadrupole_coupling_size_MHz": 8.28, "highest_NQR_line_MHz": 2.28}, "O12": {"Vzz_1e21_V_per_m2": 14.5, "asymmetry": 0.21, "isotope": "17O", "quadrupole_coupling_size_MHz": 8.98, "highest_NQR_line_MHz": 2.67}}}, "ground_state": {"method": "r²SCAN+U", "program": "dft", "energy_above_hull_meV_per_atom": 0, "magnetic_order": "ferrimagnetic"}, "notes_on_the_results": {"notes": ["Where the asymmetry is near 1, Vzz's sign and axis say little.", "The remaining notes are on the crystal's structure and ground state.", "Its opposed Fe moments are equal, as in an antiferromagnet, and it counts as ferrimagnetic only because no symmetry relates their sites."]}, "run_times": {"this_property": ["r²SCAN+U single point with electric field gradients (40 atoms, 90 k-points, spin-polarised): 95 s on 16 vCPUs (AMD EPYC)."]}}